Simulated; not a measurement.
{"formula": "Tc2O5F4", "space_group": "P2_1/c", "property": "spin–orbit splittings at the band edges", "method": {"name": "r²SCAN with spin–orbit coupling", "program": "dft", "known_error": "In our tests on 11 semiconductors with no atom heavier than tellurium, r²SCAN's split-off energies were typically 5% under the measured ones (in Carrier and Wei, arXiv:cond-mat/0403409), while its gaps are usually too narrow, and its spin splittings have had only one test against measurement (Sakano et al., arXiv:1205.3005)."}, "notes": ["The bands, and so the gap, were made self-consistent with spin–orbit coupling, with no atom moved.", "The crystal has an inversion, which with time reversal keeps every level twofold, so no band's spins are split.", "Coordinates of k are in the reciprocal axes of the conventional cell.", "The remaining notes are on the crystal's structure and ground state.", "The gap in r²SCAN+rVV10 is typically 20 to 30% too narrow, by our tests."], "structure": {"cell": {"a": 7.974, "b": 14.567, "c": 5.241, "beta": 90.87}, "sites": [["Tc", "4e", 0.1236, 0.1242, 0.1772], ["Tc", "4e", 0.375, 0.643, 0.9845], ["O", "4e", 0.0512, 0.5942, 0.4844], ["O", "4e", 0.1466, 0.0548, 0.4301], ["O", "4e", 0.2892, 0.1072, 0.9905], ["O", "4e", 0.3874, 0.5939, 0.7019], ["O", "4e", 0.3981, 0.5557, 0.1833], ["F", "4e", 0.1113, 0.2454, 0.2759], ["F", "4e", 0.1452, 0.6559, 0.9926], ["F", "4e", 0.3472, 0.7299, 0.3015], ["F", "4e", 0.409, 0.1884, 0.487]], "relaxed_in": "r²SCAN+rVV10", "starting_structure": "a measured one from the Crystallography Open Database"}, "values": {"r²SCAN_gap_without_the_coupling_eV": 2.4, "r²SCAN_gap_with_the_coupling_eV": 2.37, "valence_top_at": "near k = (0.5, 0, −0.42)", "conduction_bottom_at": "near k = (0.5, 0.33, 0)", "valence_spin_splitting_meV": 0, "valence_spin_splitting_coefficient_α_eV_Å": 0, "conduction_spin_splitting_meV": 0, "conduction_spin_splitting_coefficient_α_eV_Å": 0}, "ground_state": {"method": "r²SCAN+rVV10", "program": "dft", "energy_above_hull_meV_per_atom": 6, "magnetic_order": "none"}, "notes_on_the_results": {"notes": ["Without the coupling, neither edge is a threefold level that lies clear of the other bands, so no split-off energy is given."]}, "run_times": {"this_property": ["r²SCAN single point, 2 runs (44 atoms): 17 s (24 k-points) and 30 s (72 k-points) on 16 vCPUs (AMD EPYC).", "r²SCAN single point with band energies, 2 runs (44 atoms, 24 k-points): 20 s (bands at 27 k-points) and 36 s (bands at 57 k-points) on 16 vCPUs (AMD EPYC).", "r²SCAN+SOC single point with band energies (44 atoms, 24 k-points, with a search for the band edges over many further k-points): 43 s on 16 vCPUs (AMD EPYC).", "Together these used 39 vCPU-minutes."]}}